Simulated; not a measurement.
{"material": "amorphous SiO₂/largely crystalline HfO₂ with an oxide layer of 75% Mo and 25% Pb", "family": "dipole layers between amorphous silica and largely crystalline hafnia", "design": {"dopant": "Mo", "codopant": "Pb", "share": 25}, "added_cations_1e14_per_cm2": {"Mo": 5.44, "Pb": 1.81}, "method": "Learned potentials made this structure. NEP89 quenched the two films, and PET-MAD relaxed them, and then, with every mass set to 25 u, melted the middle of the stack at 5000 K, held it at 3200 K for 4.5 ps, cooled it to 1400 K in 9 ps and then to 100 K, and relaxed it. r²SCAN at 500 eV (PAW, Γ point, dipole correction) then relaxed it for up to 12 steps, towards 0.12 eV/Å. Atoms tagged 0 stayed where the potentials put them, and those tagged 2 moved as one body. The undoped stacks' and crystalline oxides' values were calculated beforehand in the DFT code, with the same PAW files. A threshold shift is the vacuum step of a blank, which is the same stack with a layer of HfO₂, less this stack's.", "check_against_measurements": "This method missed its check: for six elements, differences between mean shifts were 0.32 V off, where 0.25 was allowed and predicting no change gives 0.44. That supports a large change's direction, and not its size. The other quantities are unchecked. No measured shift was compared for Mo. No measured shift was compared for Pb.", "limits": "There is no silicon channel, gate metal or fixed charge, and the layer was put at the interface by hand. The potentials have no explicit long-range electrostatics. PET-MAD's energies favour large dipoles more than r²SCAN's do, so it probably exaggerates differences between layers. The slab's free faces can set its gap. The melt's height is fixed by an assumed volume for each oxide, which the added thickness mostly repeats.", "note": "This is one small glass. Its step scatters from glass to glass by 0.6 to 1.2 V, depending on the layer, so only the mean of many is a prediction. A state's shares are as the DFT code divides it among the atoms, and another division would give other shares.", "zero_of_the_shifts": "The blank only adds HfO₂ to HfO₂, which should shift nothing, yet its vacuum step lies 0.26 ± 0.05 V from that of the stack with no layer, for an unknown cause. So the zero of these shifts is unsure by about that much, and those from the blank were mostly more negative than the measured ones.", "threshold_shift_of_all_cells_V": {"mean": -0.467, "standard_error": 0.072, "cells": 124, "mean_from_the_stack_with_no_layer": -0.209}, "r2SCAN": {"vacuum_step_hafnia_less_silica_eV": -1.283, "slab_gap_eV": 2.027, "highest_filled_state_shares": {"Si": 0.0, "O": 0.94, "Hf": 0.06, "Mo": 0.0, "Pb": 0.0}, "lowest_empty_state_shares": {"Si": 0.0, "O": 0.4, "Hf": 0.01, "Mo": 0.59, "Pb": 0.0}, "threshold_shift_V": 0.123, "largest_force_left_eV_per_angstrom": 0.757, "dopants": {"Mo": {"effective_coordination_number": 4.05, "oxygen_bond_angstrom": 1.791, "share_of_its_oxygens_on_Si": 0.09, "share_of_its_oxygens_on_Hf": 0.35}, "Pb": {"effective_coordination_number": 4.69, "oxygen_bond_angstrom": 2.471, "share_of_its_oxygens_on_Si": 0.54, "share_of_its_oxygens_on_Hf": 0.0}}, "Si_O_Si_bridges": 47, "oxygens_on_one_Si": 3, "O_O_bonds": 0}, "structure_from_the_learned_potentials": {"cell_angstrom": [10.5, 10.5, 31.0], "elements": "Si Si O O Si O Si O Si Si O O O O O O Si O O Si O O Si O O O O O Si O O O O Si O O Si Si O O Si O Si Si O O Si Si O O O O O O Si O O O O O O O Si O O Si O Si Si O O Si O O O O O O Hf O Hf O O O Hf O O O O O O O Hf O O Hf O O O Hf O Hf Hf Hf Hf O Hf O Hf Hf O Hf O O O O O Hf O O Hf Hf O O Hf Hf O O O O O O O O O Hf Hf O O O Hf O Hf Hf O Mo O O Mo O Mo O Pb O O Pb O O O O Mo O O O O Mo O O Mo O O O", "tags": "0101000011100001110111100100111111100110000111000101011000111001111011102221111221112111112212221111212212212112212121122121211112111222112111121111111111111111111111111111", "positions_angstrom": [[4.026, 0.804, 6.276], [8.342, 2.135, 12.201], [7.85, 9.579, 5.43], [8.133, 6.522, 9.903], [6.425, 9.243, 6.188], [7.815, 1.216, 8.644], [9.622, 6.257, 6.106], [5.628, 2.714, 8.924], [5.318, 7.119, 11.606], [2.649, 2.728, 10.736], [1.342, 5.438, 11.885], [0.784, 2.546, 5.586], [5.471, 4.987, 5.637], [0.204, 5.222, 5.405], [9.85, 6.064, 7.724], [5.754, 7.573, 10.048], [6.676, 1.783, 9.712], [1.718, 9.854, 9.518], [6.724, 6.075, 7.698], [6.632, 6.388, 9.291], [10.3, 4.445, 9.856], [3.566, 3.966, 10.267], [0.036, 4.362, 11.485], [9.876, 7.841, 5.759], [8.093, 5.905, 5.596], [5.036, 8.106, 12.915], [2.8, 4.302, 5.525], [1.184, 4.244, 7.598], [8.344, 6.653, 11.525], [5.759, 0.678, 10.488], [1.696, 6.126, 9.363], [2.233, 1.969, 9.389], [9.01, 0.593, 12.027], [4.778, 4.064, 9.194], [5.853, 5.068, 9.826], [3.598, 0.368, 7.81], [8.024, 10.09, 8.554], [2.256, 6.386, 10.899], [6.81, 6.512, 12.102], [4.524, 2.376, 6.12], [1.084, 0.961, 5.889], [5.212, 10.276, 5.804], [9.383, 9.387, 6.0], [8.427, 9.587, 11.621], [1.481, 8.103, 19.286], [3.577, 1.784, 11.653], [1.238, 4.073, 5.986], [2.177, 0.593, 8.599], [4.113, 4.438, 7.777], [7.056, 9.523, 12.393], [6.049, 7.687, 5.79], [3.85, 6.407, 11.312], [2.629, 0.649, 5.408], [8.261, 9.554, 10.027], [5.86, 9.439, 13.455], [6.734, 9.429, 7.79], [9.28, 9.691, 7.605], [1.032, 0.646, 7.476], [7.466, 2.537, 10.909], [1.317, 3.07, 11.565], [1.762, 7.879, 11.291], [10.432, 10.447, 5.307], [4.257, 4.004, 6.22], [5.034, 5.324, 13.771], [9.404, 5.563, 12.054], [2.112, 9.43, 11.033], [1.303, 10.204, 12.148], [0.467, 5.274, 8.618], [4.542, 0.494, 11.559], [9.081, 8.111, 11.926], [3.719, 9.7, 11.055], [6.55, 6.152, 6.103], [5.448, 9.744, 24.881], [7.914, 8.324, 23.538], [2.899, 9.867, 24.994], [3.978, 2.974, 21.265], [8.867, 4.887, 19.622], [0.155, 1.168, 22.971], [5.114, 3.677, 17.706], [10.422, 9.895, 25.037], [9.75, 1.321, 24.684], [3.826, 4.673, 19.265], [0.119, 8.126, 22.928], [1.053, 6.421, 21.163], [9.517, 4.658, 24.551], [2.459, 9.461, 16.345], [1.334, 2.927, 21.305], [6.44, 8.333, 19.29], [4.018, 6.763, 20.673], [0.142, 4.753, 22.886], [3.01, 6.525, 24.922], [7.938, 4.473, 23.367], [5.252, 1.366, 20.798], [0.514, 2.984, 24.831], [8.383, 6.35, 25.012], [6.67, 9.929, 23.311], [6.556, 3.142, 20.875], [1.5, 1.369, 19.258], [5.326, 4.981, 22.906], [2.484, 6.256, 19.478], [5.478, 1.268, 23.075], [5.106, 8.495, 20.783], [4.153, 8.207, 24.432], [1.843, 2.98, 23.305], [7.906, 9.875, 19.489], [2.666, 8.234, 23.018], [1.555, 9.93, 23.388], [8.07, 9.581, 17.253], [4.205, 1.021, 24.685], [0.162, 1.123, 20.641], [9.035, 7.836, 19.744], [9.575, 8.0, 24.589], [0.323, 6.41, 24.893], [5.365, 8.247, 22.785], [2.744, 4.772, 23.078], [9.377, 2.728, 20.844], [5.731, 1.711, 25.693], [5.227, 4.725, 20.857], [6.784, 1.048, 19.449], [8.601, 2.93, 25.393], [6.879, 6.299, 23.495], [10.447, 4.479, 20.82], [7.989, 0.84, 23.963], [0.492, 1.718, 16.575], [4.273, 4.908, 24.586], [7.574, 6.468, 19.374], [10.053, 10.032, 15.281], [6.196, 4.982, 19.0], [6.426, 9.53, 14.954], [3.429, 2.985, 24.756], [1.31, 9.967, 21.364], [6.765, 6.338, 21.291], [4.173, 10.176, 20.571], [5.502, 6.737, 24.869], [2.683, 1.116, 23.164], [1.636, 6.434, 23.324], [7.912, 2.789, 19.372], [9.363, 10.03, 20.863], [5.961, 4.263, 25.373], [8.436, 7.709, 14.912], [2.67, 2.899, 19.608], [6.674, 9.957, 21.314], [0.174, 8.377, 20.785], [6.79, 2.778, 24.453], [7.786, 4.354, 15.251], [9.72, 0.303, 16.763], [8.433, 1.518, 16.062], [9.592, 3.155, 12.255], [7.347, 8.179, 16.102], [7.655, 6.906, 17.333], [4.408, 6.208, 15.067], [1.074, 4.349, 15.403], [0.747, 1.367, 13.299], [4.324, 5.045, 16.409], [5.483, 2.739, 15.732], [0.58, 6.921, 13.924], [0.471, 7.462, 16.276], [9.179, 1.119, 18.81], [2.819, 6.821, 14.598], [2.687, 2.187, 14.744], [1.791, 2.904, 16.024], [5.626, 7.386, 15.796], [2.898, 3.152, 17.412], [2.843, 7.0, 17.634], [7.502, 2.177, 13.592], [1.595, 8.333, 17.272], [0.186, 9.704, 17.863], [4.974, 0.247, 13.097], [7.222, 2.777, 15.408], [7.11, 3.128, 17.532], [1.293, 4.559, 19.326], [4.552, 2.169, 18.965]]}, "structure_after_r2SCAN": {"cell_angstrom": [10.5, 10.5, 31.0], "elements": "Si Si O O Si O Si O Si Si O O O O O O Si O O Si O O Si O O O O O Si O O O O Si O O Si Si O O Si O Si Si O O Si Si O O O O O O Si O O O O O O O Si O O Si O Si Si O O Si O O O O O O Hf O Hf O O O Hf O O O O O O O Hf O O Hf O O O Hf O Hf Hf Hf Hf O Hf O Hf Hf O Hf O O O O O Hf O O Hf Hf O O Hf Hf O O O O O O O O O Hf Hf O O O Hf O Hf Hf O Mo O O Mo O Mo O Pb O O Pb O O O O Mo O O O O Mo O O Mo O O O", "tags": "0101000011100001110111100100111111100110000111000101011000111001111011102221111221112111112212221111212212212112212121122121211112111222112111121111111111111111111111111111", "positions_angstrom": [[4.026, 0.804, 6.276], [8.353, 2.15, 12.177], [7.85, 9.579, 5.43], [8.152, 6.516, 9.889], [6.425, 9.243, 6.188], [7.815, 1.216, 8.644], [9.622, 6.257, 6.106], [5.628, 2.714, 8.924], [5.338, 7.094, 11.552], [2.651, 2.728, 10.722], [1.367, 5.417, 11.853], [0.784, 2.546, 5.586], [5.471, 4.987, 5.637], [0.204, 5.222, 5.405], [9.85, 6.064, 7.724], [5.78, 7.577, 10.017], [6.694, 1.802, 9.709], [1.698, 9.882, 9.542], [6.724, 6.075, 7.698], [6.654, 6.379, 9.28], [10.296, 4.443, 9.848], [3.584, 3.96, 10.277], [0.049, 4.354, 11.474], [9.876, 7.841, 5.759], [8.093, 5.905, 5.596], [5.048, 8.07, 12.871], [2.8, 4.302, 5.525], [1.184, 4.244, 7.598], [8.366, 6.647, 11.51], [5.782, 0.717, 10.524], [1.703, 6.121, 9.339], [2.26, 1.98, 9.365], [9.017, 0.602, 12.018], [4.783, 4.065, 9.191], [5.863, 5.068, 9.825], [3.598, 0.368, 7.81], [8.024, 10.09, 8.554], [2.268, 6.368, 10.868], [6.825, 6.502, 12.078], [4.524, 2.376, 6.12], [1.084, 0.961, 5.889], [5.212, 10.276, 5.804], [9.383, 9.387, 6.0], [8.436, 9.589, 11.619], [1.23, 8.257, 19.046], [3.543, 1.762, 11.658], [1.238, 4.073, 5.986], [2.177, 0.593, 8.599], [4.113, 4.438, 7.777], [7.065, 9.518, 12.404], [6.049, 7.687, 5.79], [3.866, 6.41, 11.244], [2.629, 0.649, 5.408], [8.245, 9.552, 10.029], [5.841, 9.415, 13.424], [6.734, 9.429, 7.79], [9.28, 9.691, 7.605], [1.032, 0.646, 7.476], [7.53, 2.574, 10.858], [1.299, 3.059, 11.514], [1.777, 7.859, 11.26], [10.432, 10.447, 5.307], [4.257, 4.004, 6.22], [4.901, 5.164, 13.564], [9.414, 5.55, 12.033], [2.125, 9.411, 11.032], [1.349, 10.137, 12.203], [0.467, 5.274, 8.618], [4.534, 0.492, 11.543], [9.091, 8.11, 11.91], [3.736, 9.692, 11.015], [6.55, 6.152, 6.103], [5.235, 9.884, 24.683], [7.701, 8.465, 23.34], [2.686, 10.008, 24.796], [3.779, 3.112, 21.061], [8.658, 5.012, 19.465], [-0.054, 1.321, 22.77], [4.917, 3.835, 17.503], [10.208, 10.036, 24.839], [9.537, 1.461, 24.486], [3.616, 4.836, 19.072], [-0.097, 8.259, 22.728], [0.886, 6.568, 20.956], [9.304, 4.799, 24.354], [2.865, 10.03, 16.707], [1.148, 3.098, 21.099], [6.257, 8.456, 19.063], [3.801, 6.91, 20.504], [-0.075, 4.914, 22.68], [2.797, 6.665, 24.724], [7.725, 4.613, 23.17], [5.06, 1.508, 20.573], [0.301, 3.124, 24.633], [8.17, 6.491, 24.814], [6.457, 10.069, 23.113], [6.348, 3.286, 20.675], [1.314, 1.537, 19.059], [5.124, 5.1, 22.713], [2.306, 6.437, 19.264], [5.265, 1.409, 22.878], [4.927, 8.63, 20.573], [3.94, 8.347, 24.235], [1.63, 3.12, 23.107], [7.709, 9.998, 19.277], [2.453, 8.374, 22.82], [1.342, 10.071, 23.19], [8.104, 9.635, 17.146], [3.992, 1.161, 24.487], [-0.019, 1.279, 20.45], [8.823, 7.954, 19.639], [9.362, 8.14, 24.391], [0.11, 6.551, 24.695], [5.141, 8.405, 22.584], [2.53, 4.912, 22.88], [9.198, 2.872, 20.655], [5.518, 1.851, 25.495], [5.009, 4.868, 20.672], [6.612, 1.186, 19.254], [8.388, 3.071, 25.195], [6.666, 6.439, 23.297], [10.265, 4.636, 20.616], [7.776, 0.981, 23.765], [0.125, 2.233, 16.283], [4.06, 5.048, 24.389], [7.379, 6.591, 19.217], [9.87, 10.403, 15.105], [5.974, 5.161, 18.828], [6.352, 9.503, 14.949], [3.216, 3.125, 24.558], [1.11, 10.108, 21.165], [6.549, 6.502, 21.122], [3.994, 10.304, 20.345], [5.289, 6.877, 24.671], [2.47, 1.256, 22.966], [1.424, 6.575, 23.126], [7.723, 2.944, 19.198], [9.192, 10.185, 20.607], [5.748, 4.404, 25.175], [8.662, 7.901, 14.848], [2.469, 3.068, 19.401], [6.484, 10.072, 21.114], [-0.019, 8.512, 20.6], [6.577, 2.918, 24.256], [7.773, 4.369, 15.126], [9.611, 0.609, 16.638], [8.025, 1.52, 16.03], [9.617, 3.151, 12.303], [7.448, 8.23, 15.964], [7.694, 6.971, 17.207], [4.479, 6.241, 14.795], [0.726, 5.16, 15.826], [0.798, 1.36, 13.297], [4.168, 5.264, 16.253], [5.288, 2.922, 15.561], [0.657, 6.988, 13.905], [0.929, 8.232, 15.867], [9.017, 1.304, 18.597], [2.95, 7.012, 14.376], [2.162, 3.271, 14.452], [1.392, 3.561, 15.955], [5.954, 7.151, 15.385], [2.652, 3.359, 17.212], [2.946, 7.378, 17.58], [7.411, 2.196, 13.494], [1.829, 8.813, 17.21], [0.271, 10.119, 17.57], [4.941, 0.214, 13.085], [7.045, 2.857, 15.268], [6.907, 3.326, 17.381], [1.09, 4.734, 19.101], [4.349, 2.327, 18.754]]}, "run_times": ["melt and quench of 2 cells with the learned potential PET-MAD, 64 runs (172 atoms): 2,298 to 9,386 s each on 4 vCPUs (AMD EPYC, Intel Xeon).", "r²SCAN relaxation, 128 runs (172 atoms): 112 to 1,208 s each on 16 vCPUs (AMD EPYC, Intel Xeon).", "HSE06 single point, 4 runs (172 atoms): 526 to 946 s each on 16 vCPUs (AMD EPYC, Intel Xeon)."]}